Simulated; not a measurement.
{"formula": "HfTe5", "space_group": "Cmcm", "property": "relaxed structure and formation energy", "method": {"name": "r²SCAN+rVV10", "program": "dft", "known_error": "On layered crystals in our tests, it missed measured formation enthalpies by 0.08 eV per atom and volumes by 1.9% on average. Its competing phases and elements may have used one too. Put on one zero, their energies agreed within 0.13 meV per atom in nine of ten, but about one magnetic run in fifty ended in another state."}, "notes": ["A learned potential took the relaxation's first steps, and DFT finished it. No distortion of lower symmetry was looked for, except any that an order of spins or orbitals brings, so the crystal may be unstable against one.", "The hull is built from a list of measured and predicted phases of these elements, in the same method. Most of those were relaxed by a learned potential and then loosely by DFT, which in a few left the potential's cell as it was.", "In our tests the cohesive energies of 22 transition metals missed by 0.4 eV per atom on average, and a compound carries its elements' errors in proportion.", "A label such as Te1 counts that element's sites, in the structure's order.", "The formation energy is relative to hcp Hf and trigonal Te.", "Our list of phases has no other structure of this formula, so none was compared."], "caution": "Some of these results are doubtful; see the notes after them.", "values": {"formation_energy_eV_per_atom": -0.503, "energy_above_hull_meV_per_atom": 0, "cohesive_energy_eV_per_atom": 3.7, "band_gap_eV": 0.0, "states_at_fermi_level_per_eV_per_atom": 0.04, "unenhanced_sommerfeld_coefficient_mJ_per_K2_per_mol_of_atoms": 0.08, "density_g_per_cm3": 6.72, "volume_Å3_per_atom": 33.63, "magnetic_order": "none", "formation_energy_with_spin_orbit_eV_per_atom": -0.497, "band_gap_with_spin_orbit_eV": 0.0, "states_at_fermi_level_with_spin_orbit_per_eV_per_atom": null, "dimensions_of_bonding": 2, "is_polar": false, "nearest_neighbours_Å": {"Te–Te": 2.76, "Hf–Te": 2.95}, "neighbours": {"Hf": "8 Te (4 at 2.95, 2 at 2.96 and 2 at 2.97 Å)", "Te1": "2 Hf at 2.97 Å (84° apart) and 4 Te at 3.29 Å", "Te2": "4 Te (2 at 2.93 and 2 at 3.29 Å) and 1 Hf at 2.96 Å", "Te3": "1 Te at 2.76 Å and 2 Hf at 2.95 Å"}, "shortest_distances_of_other_pairs_Å": {"Hf–Hf": 4.0}, "lowest_mixture_of_other_formulas": [{"formula": "HfTe2", "space_group": "P-3m1", "share_of_atoms": 0.5, "formation_energy_eV_per_atom": -0.981, "structure_is_from": "the Materials Project"}, {"formula": "Te", "share_of_atoms": 0.5}], "energy_above_that_mixture_meV_per_atom": -13}, "measured": ["Measured at an unlisted temperature: a = 3.974 Å, b = 14.492 Å and c = 13.730 Å (Acta Chemica Scandinavica 27, 2367, 1973; COD 1527386). The relaxed volume is 2.1% larger. In the measured cell, the relaxed fractional coordinates put every atom within 0.05 Å of its measured place.", "The measured band gap is about 0.005 eV, at liquid-helium temperature, by magneto-infrared spectroscopy, on exfoliated flakes tens of microns thick, taken here to be of the form with space group Cmcm (Wu et al., arXiv:2201.06022, 2022).", "The measured thermal conductivity of the lattice is 0.41 W/(m K), along b, at room temperature, by time-domain thermoreflectance, on a single crystal (Feng et al., Advanced Functional Materials, 2020). In this crystal's measurements the axes have been renamed where needed, so that they should be the calculated cell's. The papers may name them otherwise.", "A measured gap includes the effects of vibrations and of spin–orbit coupling, which usually narrow it, and an optical one is lower again by the exciton's binding. Where the gap is indirect, a value that isn't said to be direct or indirect may be the lowest direct gap.", "Measured: band gap 0.01 eV (single crystal, 4.2 K, magneto-infrared Landau level spectroscopy).", "Measured: band gap 0.03 eV (single crystal, Arrhenius fit of resistivity).", "Measured: band gap 0.01 eV (single crystal, 15 K, ARPES).", "Measured: density 6.806 g/cm³ (298 K, pycnometry).", "Measured: volume 32.95 Å³/atom (diffraction)."], "structure": {"cell": {"a": 3.997, "b": 14.731, "c": 13.71}, "sites": [["Hf", "4c", 0, 0.184, 0.25], ["Te", "4c", 0, 0.8335, 0.25], ["Te", "8f", 0, 0.2891, 0.0657], ["Te", "8f", 0, 0.4294, 0.6495]], "relaxed_in": "r²SCAN+rVV10", "before_relaxation": {"source": "a measured one from the Crystallography Open Database", "space_group": "Cmcm", "cell": {"a": 3.974, "b": 14.492, "c": 13.73}, "sites": [["Hf", "4c", 0, 0.1857, 0.25], ["Te", "4c", 0, 0.8365, 0.25], ["Te", "8f", 0, 0.2901, 0.0647], ["Te", "8f", 0, 0.4299, 0.6494]]}}, "notes_on_the_results": {"notes": ["The values with spin–orbit coupling rest on a further run, with no atom moved. All the others leave it out. The states vary steeply with energy near the Fermi level, so their average can be far from the density at that level itself.", "The states at the Fermi level are averaged over about 0.1 eV. Its bands overlap so little that this average may be what gives it most of them, so they and the Sommerfeld coefficient are only rough.", "Through its 8 Te, Hf shares faces with 2 Hf.", "The strongest bonds, judged by their lengths, form layers, and the shortest contact between those is Te–Te at 4.25 Å.", "The relaxed crystal is itself among the listed phases, one from the Materials Project, and the Materials Project or the COD lists a sample in its space group.", "No lower state came from starting with parallel spins.", "It has no gap, as the valence and conduction bands overlap, by at least 0.04 eV.", "With spin–orbit coupling any gap is at most 0.03 eV.", "Its bands, in r²SCAN+rVV10, touch or overlap only slightly, and that functional can close a real gap."]}, "run_times": {"relaxation_and_ground_state": ["r²SCAN+rVV10 single point, 4 runs (12 atoms): from 10 s (96 k-points, light settings) to 39 s (96 k-points, spin-polarised, light settings) on 4 vCPUs, summing to 1.8 min.", "r²SCAN+rVV10 relaxation (12 atoms, 96 k-points, 8 steps): 91 s on 4 vCPUs (Intel Xeon 6975P-C).", "r²SCAN+rVV10 relaxation (12 atoms, 240 k-points, 7 steps): 18 s on 16 vCPUs (AMD EPYC).", "r²SCAN+rVV10 single point with band energies, 2 runs (12 atoms, 180 k-points): 3 s (bands at 125 k-points) and 4 s (bands at 375 k-points) on one H100 GPU.", "r²SCAN+rVV10 single point with band energies (12 atoms, 180 k-points, bands at 37 k-points): 17 s on 16 vCPUs (AMD EPYC).", "r²SCAN+rVV10 single point with band energies (12 atoms, 180 k-points, bands at 11 k-points): 20 s on 4 vCPUs (Intel Xeon 6975P-C).", "r²SCAN+rVV10 single point with density of states (12 atoms, 81 k-points, 648-point k-mesh for the density of states): 26 s on 16 vCPUs (Intel Xeon).", "r²SCAN+rVV10+SOC single point with density of states (12 atoms, 81 k-points, 648-point k-mesh for the density of states): 5.4 min on 16 vCPUs (AMD EPYC).", "r²SCAN+rVV10+SOC single point with band energies (12 atoms, 81 k-points, bands at 13 k-points): 19 s on 16 vCPUs (AMD EPYC).", "Together these used 2.0 vCPU-hours and 7 s of an H100."]}}